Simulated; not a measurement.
{"formula": "Ti2RhPtAl2", "space_group": "P-6m2", "property": "magnetic ground state among collinear orders", "method": {"name": "r²SCAN", "program": "dft", "known_error": "On metals with no moment on V to Ni or in an f shell in our tests, it told rightly whether a magnet has a net moment or is an antiferromagnet in 4 of 7, gave moments to 7 of 18 that have no magnetic order, and made weak magnets' moments several times too large. Its competing phases and elements may have used any of our builds. Put on one zero, their energies agreed within 0.13 meV per atom in nine of ten, but about one magnetic run in fifty ended in another state."}, "notes": ["The moments are spins alone, and a site's is that within a sphere whose radius is about 0.4 of its atom's shortest bond.", "The values with spin–orbit coupling rest on a further run, with no atom moved and the spins started along c. All the others leave it out.", "The polarisation is averaged over about 0.1 eV."], "caution": "Some of these results are doubtful; see the notes after them.", "values": {"magnetic_order": "ferrimagnetic", "kind_of_order_is_decided_in_this_method": true, "net_moment_μB_per_formula_unit": 0.31, "magnetisation_T": 0.04, "site_moments_μB": {"Ti": [0.44, -0.24]}, "spin_polarisation_at_fermi_level_percent": 22, "with_spin_orbit": {"sizes_of_spin_moments_μB": {"Ti": {"from": 0.25, "to": 0.44}}, "net_spin_moment_μB_per_formula_unit": 0.27}, "without_it_on_the_same_k_points": {"sizes_of_spin_moments_μB": {"Ti": {"from": 0.26, "to": 0.44}}, "net_spin_moment_μB_per_formula_unit": 0.27}, "list_of_orders": [{"order": "spins opposed in all of the Ti–Ti pairs at 2.71 Å and none at 4.42 Å", "energy_meV_per_magnetic_atom": -3.5}, {"order": "the ground state's order (spins opposed in all of the Ti–Ti pairs at 2.71 Å and 2/3 at 4.42 Å)", "energy_meV_per_magnetic_atom": -3.5}, {"order": "spins opposed in all of the Ti–Ti pairs at 2.71 Å and 1/3 at 4.42 Å", "energy_meV_per_magnetic_atom": -3.1}, {"order": "no moments", "energy_meV_per_magnetic_atom": 0}]}, "structure": {"cell": {"a": 4.41, "c": 5.34}, "sites": [["Ti", "2g", 0, 0, 0.2406], ["Rh", "1c", "1/3", "2/3", 0], ["Pt", "1f", "2/3", "1/3", 0.5], ["Al", "1d", "1/3", "2/3", 0.5], ["Al", "1e", "2/3", "1/3", 0]], "relaxed_in": "r²SCAN", "starting_structure": "a calculated one from the Open Quantum Materials Database"}, "ground_state": {"method": "r²SCAN", "program": "dft", "energy_above_hull_meV_per_atom": 48}, "notes_on_the_results": {"notes": ["By their coarse meshes of k-points, the list's energies can be several meV off.", "Spins are parallel out to 2.57 Å, and opposed in all of the Ti–Ti pairs at 2.77 Å. Only some starts reach its moments, and DFT often gives such a metal moments that the real one lacks, so this one's may not be real.", "This is the lowest state found from 12 collinear starts. The list's distances and energies, per Ti, are from rougher runs with fewer k-points, on the structure relaxed from parallel spins. With the two compared states relaxed and with the full k-points, this state lies 7.7 meV per Ti below the state without moments. The order that is lowest in the list has no final run to set against this one, so the pattern of the opposed spins is in doubt.", "In its magnetic order, a distortion shifts atoms by up to 0.02 Å, which is averaged out in the structure that is given."]}}